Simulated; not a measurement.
{"formula": "C32H28Co3N6O10", "space_group": "P-1", "property": "orbital make-up of the electronic states", "method": {"name": "r²SCAN+rVV10, with Löwdin's projections of the states", "program": "our DFT code", "known_error": "In our tests on 61 crystals, our DFT code and VASP agreed within 0.05 eV on a centre and 1 point on a share nine times in ten, but another choice of orbitals often changes a share by 10 to 60% of itself, and typically moves a centre by 0.1 eV, or by 0.3 for an early metal's d and 0.7 for a metal's p."}, "notes": ["Our DFT code projects the states on free atoms' orbitals, made orthogonal by Löwdin's method, and our own script averages over energy, so counts and shares are approximate.", "A shell's centre is the mean energy of the middle 80% of its filled states, over all its element's atoms, and its marks are the means around their 10% and 90% points. Its count includes its share of the bonds, so a formally empty shell has one too.", "Energies are from the valence-band top, and states are counted down to −12 eV. A shell may have gaps between its marks, so its centre is a mean and needn't be a level. Weight in a distant band can pull a mark far out, and the centre too.", "The shares of the highest filled and the lowest empty state are means over any states that are degenerate with them. Those within 0.3 eV can differ, since a flatter band nearby can outweigh that state.", "The rest of the states lies in shells that aren't named, such as most elements' outer s, or in no orbital, as between the atoms. Most metals' empty p shells aren't projected on, so their neighbours' counts and shares take in part of that weight.", "The remaining notes are on the crystal's structure and ground state.", "Without a U, the gap in r²SCAN+rVV10 of a compound with moments on an open d shell can be several times too narrow.", "r²SCAN+rVV10 can choose the wrong magnetic order, or give one to a crystal that really has none."], "caution": "Some of these results are doubtful; see the notes after them.", "values": {"filled_shells": {"N 2p": {"electrons_per_atom": 3.3, "centre_eV": -6.09, "lower_mark_eV": -10.2, "upper_mark_eV": -2.8}, "H 1s": {"electrons_per_atom": 0.6, "centre_eV": -7.09, "lower_mark_eV": -10.2, "upper_mark_eV": -4.8}, "Co 3d": {"electrons_per_atom": 7.2, "centre_eV": -2.15, "lower_mark_eV": -5.4, "upper_mark_eV": -0.3}, "C 2p": {"electrons_per_atom": 2.5, "centre_eV": -6.37, "lower_mark_eV": -9.6, "upper_mark_eV": -2.7}, "O 2p": {"electrons_per_atom": 4.8, "centre_eV": -4.96, "lower_mark_eV": -8.7, "upper_mark_eV": -2.2}}, "shares_within_0.3_eV_of_the_valence_band_top_percent": {"Co 3d": 84, "O 2p": 8, "C 2p": 3, "N 2p": 2, "H 1s": 1, "the rest": 3}, "shares_within_0.3_eV_of_the_conduction_band_bottom_percent": {"C 2p": 53, "N 2p": 16, "Co 3d": 14, "O 2p": 13, "the rest": 4}, "shares_of_the_highest_filled_state_percent": {"Co 3d": 91, "O 2p": 6, "C 2p": 1, "H 1s": 1, "the rest": 1}, "shares_of_the_lowest_empty_state_percent": {"C 2p": 55, "N 2p": 16, "O 2p": 14, "Co 3d": 10, "the rest": 5}, "other_spins_edge_below_the_valence_band_top_eV": 0.24, "other_spins_edge_above_the_conduction_band_bottom_eV": 0.1, "top_and_bottom_have_opposite_spins": true}, "structure": {"cell": {"a": 8.19, "b": 9.892, "c": 10.139, "alpha": 88.75, "beta": 88.26, "gamma": 69.53}, "sites": [["N", "2i", 0.143, 0.7756, 0.0306], ["N", "2i", 0.3534, 0.8978, 0.4352], ["N", "2i", 0.4784, 0.0343, 0.7076], ["H", "2i", -0.0087, 0.7125, 0.9049], ["H", "2i", 0.0327, 0.728, 0.5998], ["H", "2i", 0.0486, 0.1146, 0.4939], ["H", "2i", 0.036, 0.4797, 0.6658], ["H", "2i", 0.1418, 0.2365, 0.7751], ["H", "2i", 0.1517, 0.4477, 0.9409], ["H", "2i", 0.2356, 0.1915, 0.2507], ["H", "2i", 0.222, 0.5505, 0.5022], ["H", "2i", 0.2743, 0.2249, 0.4137], ["H", "2i", 0.2716, 0.0848, 0.995], ["H", "2i", 0.2636, 0.9078, 0.5114], ["H", "2i", 0.3075, 0.8197, 0.1586], ["H", "2i", 0.4686, 0.5598, 0.2161], ["H", "2i", 0.4815, 0.6169, 0.5578], ["Co", "1a", 0, 0, 0], ["Co", "2i", 0.3565, 0.9179, 0.8045], ["C", "2i", 0.0283, 0.9107, 0.7033], ["C", "2i", 0.053, 0.159, 0.3946], ["C", "2i", 0.0999, 0.6738, 0.9712], ["C", "2i", 0.1661, 0.4048, 0.6429], ["C", "2i", 0.1859, 0.5278, -0.0069], ["C", "2i", 0.2228, 0.2698, 0.7042], ["C", "2i", 0.235, 0.1528, 0.3523], ["C", "2i", 0.2743, 0.7335, 0.1157], ["C", "2i", 0.2722, 0.4459, 0.5508], ["C", "2i", 0.3185, 0.484, 0.0839], ["C", "2i", 0.3635, 0.5897, 0.1466], ["C", "2i", 0.3695, 0.0064, 0.3584], ["C", "2i", 0.3898, 0.1766, 0.6703], ["C", "2i", 0.4096, 0.3261, 0.1098], ["C", "2i", 0.4394, 0.3542, 0.5173], ["C", "2i", 0.4954, 0.2198, 0.5792], ["O", "2i", 0.0511, 0.0482, 0.1904], ["O", "2i", 0.1774, 0.9175, 0.6707], ["O", "2i", 0.2229, 0.0268, 0.9443], ["O", "2i", 0.3634, 0.2358, 0.0527], ["O", "2i", 0.4669, 0.7079, 0.8075]], "relaxed_in": "r²SCAN+rVV10", "starting_structure": "a measured one from the Crystallography Open Database"}, "ground_state": {"method": "r²SCAN+rVV10", "program": "our DFT code", "energy_above_hull_meV_per_atom": 164, "magnetic_order": "ferrimagnetic", "kind_of_order_is_decided_in_this_method": false}, "notes_on_the_results": {"notes": ["What a shell has below the lowest energy that is counted, as in the 2s bands of N, O and F, is left out, so its count can be short. That limit may run through a band here, so the marks and centres of N 2p and H 1s may depend on it.", "The remaining notes are on the crystal's structure and ground state.", "The magnetic order is undecided, since the lowest states are too close to rank with confidence.", "The gap depends on the order: in r²SCAN+rVV10 and on the same k-points, another state, with opposed spins and no net moment, has a gap that is 0.06 eV wider."]}, "run_times": {"this_property": ["Our DFT code, r²SCAN+rVV10 single point with density of states (79 atoms, 36 k-points, 288-point k-mesh for the density of states, spin-polarised): 10 min on 16 vCPUs (AMD EPYC)."]}}